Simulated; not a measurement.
{"formula": "Ba3InSb3", "space_group": "Cmce", "property": "refractive index and optical absorption", "method": {"name": "r²SCAN+rVV10 by independent particles, moved to HSE06's gap, without excitons, local fields, phonons or spin–orbit coupling", "program": "dft", "known_error": "In our tests on 54 crystals with direct gaps over 1.2 eV, it missed the refractive index measured below the gap by 3% on average, while Abbe numbers were about a quarter too high, and absorption near the edge was often only half the measured."}, "notes": ["If p, d or f levels of Sb form a band edge, spin–orbit coupling mixes them, which can brighten a weak or forbidden transition, though not one that parity forbids, and can shrink the spread between polarisations.", "The remaining notes are on the crystal's structure and ground state.", "The ground state's band edges weren't searched for again with spin–orbit coupling, so its gap with that may be too wide. The ground state's two gaps alone don't show whether spin–orbit coupling has inverted the bands.", "With spin–orbit coupling a gap in r²SCAN+rVV10 is usually too narrow, unless the bands are inverted, so it needn't be nearer the real one than the gap without."], "caution": "Some of these results are doubtful; see the notes after them.", "values": {"refractive_index_at_long_wavelengths": 3.16, "electronic_permittivity": 10.0, "refractive_index_at_589_nm": 3.55, "refractive_index_at_589_nm_by_polarisation": {"along a": 3.56, "along b": 3.59, "along c": 3.51}, "birefringence_at_long_wavelengths": 0.118, "birefringence_at_589_nm": 0.081, "abbe_number": null, "onset_of_direct_absorption_at_1_per_μm_eV": 1.03, "onset_above_band_gap_eV": 0.33, "onset_of_direct_absorption_at_10_per_μm_eV": 1.71, "direct_absorption_at_589_nm_per_μm": 21, "efficiency_of_an_ideal_solar_cell_0.5_μm_thick_by_direct_absorption_percent": 18.3}, "structure": {"cell": {"a": 21.546, "b": 7.298, "c": 14.285}, "sites": [["Ba", "8f", 0, 0.1905, 0.1455], ["Ba", "16g", 0.1753, 0.1972, 0.8707], ["In", "8d", 0.4127, 0, 0], ["Sb", "8f", 0, 0.2144, 0.3924], ["Sb", "16g", 0.1615, 0.2138, 0.6239]], "relaxed_in": "r²SCAN+rVV10", "starting_structure": "a calculated one from the Alexandria database"}, "ground_state": {"method": "r²SCAN+rVV10", "program": "dft", "energy_above_hull_meV_per_atom": 0, "magnetic_order": "none"}, "notes_on_the_results": {"notes": ["Every transition is moved up by 0.25 eV, which makes the least direct gap 0.70 eV, as in HSE06. That is also its band gap.", "The transition across r²SCAN+rVV10's least direct gap, at Γ, is forbidden or nearly so: its Kane energy 2|p|²/m is under 0.01 eV. The first transition at that point whose mean Kane energy is 1 eV or more lies 0.93 eV higher.", "Direct absorption that is under 1 per μm, but can still matter in a thick piece, begins at the least direct gap of 0.70 eV.", "Some polarisation reaches 1 per μm at 1.01 eV, and at 1.23 eV all of them do, a spread of 0.23 eV. By axis, it is first reached at 1.23 eV along a, 1.02 eV along b and 1.01 eV along c.", "Up to 8 eV, the mean ε₂, smoothed by 0.1 eV, has a peak of 11 at 3.7 eV.", "Light of 589 nm lies above the direct gap, so the index there is the real part of a complex one, which we haven't tested and which can change fast with the wavelength. The mean index doesn't rise from 656 nm to 486, where it is 3.76 and 3.52, so it has no Abbe number.", "Sunlight (AM1.5G) offers 60.6 mA/cm² above the band gap of 0.70 eV, of which a film 500 nm thick on a mirror, with no reflection at its front, absorbs 47.4. With only the radiative loss of a perfect absorber with that gap, a film's efficiency would be 18.3%.", "Spin–orbit coupling, which is left out, narrows the least direct gap by 0.19 eV, and may move the onsets by as much.", "The onsets share the error of HSE06's gap. In our tests on 27 semiconductors to which it gave under 1 eV, HSE06 missed the measured gap by 0.2 eV on average.", "The remaining notes are on the crystal's structure and ground state.", "In r²SCAN+rVV10, a gap as narrow as this crystal's is often half the real one, or less."]}, "run_times": {"this_property": ["HSE06 single point with band energies (28 atoms, 6 k-points, bands at 4 k-points): 34 s on 32 vCPUs (AMD EPYC).", "r²SCAN+rVV10 single point with independent-particle optics (28 atoms, 45 k-points, 422 bands, k·p interpolation between the k-points): 87 s on 16 vCPUs (AMD EPYC).", "r²SCAN+rVV10 single point with independent-particle optics (28 atoms, 45 k-points, 1 k-point for the optics, 99 empty bands): 59 s on 16 vCPUs (AMD EPYC).", "Together these used 57 vCPU-minutes."]}}